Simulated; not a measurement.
{"formula": "CaNbF6", "space_group": "C2/m", "property": "surface energy and band edges", "of": {"face": "(1 1 1)", "termination": "2 F, with CaNbF2 at 1.45 Å beneath it as cut"}, "method": {"name": "r²SCAN on a slab", "program": "dft"}, "notes": ["The cut parts a slightly buckled plane of atoms, and a face that ends in the whole plane can have very different values.", "The cut breaks 8.1 Ca–F (2.25 Å) bonds per nm², for the two new faces together.", "The slab is bare and stoichiometric. A learned potential (PET-OMat) chose its cut and starting positions, from which r²SCAN relaxed it, with its middle held.", "The remaining notes are on the crystal's structure and ground state.", "r²SCAN can choose the wrong magnetic order, or give one to a crystal that really has none."], "caution": "The crystal's structure or ground state is in some doubt; see the notes after the results.", "values": {"surface_energy_J_per_m2": null, "ionisation_energy_eV": null, "electron_affinity_eV": null}, "structure": {"cell": {"a": 10.017, "b": 6.092, "c": 5.872, "beta": 122.55}, "sites": [["Ca", "2a", 0, 0, 0], ["Nb", "2d", 0, 0.5, 0.5], ["F", "4i", 0.2665, 0, 0.2531], ["F", "8j", 0.0006, 0.2624, 0.7312]], "relaxed_in": "r²SCAN", "starting_structure": "a calculated one, made by putting other elements into a structure from the Materials Project or the Crystallography Open Database and relaxing it with the learned potential PET-OMat", "slab": {"atoms": 192, "thickness_A": 18.3, "surface_cell": {"a": 10.03, "b": 19.93, "gamma": 97.5}}}, "ground_state": {"method": "r²SCAN", "program": "dft", "energy_above_hull_meV_per_atom": 28, "magnetic_order": "ferromagnetic", "kind_of_order_is_decided_in_this_method": false}, "notes_on_the_results": {"notes": ["The slab, or the cell that it's set against, may not have kept the crystal's state of spins and orbitals, since the slab has under a quarter of that cell's gap. More than 3.5 Å below the face, neighbouring atoms move 0.5 Å against each other as the slab relaxes, so it may no longer be a piece of this crystal. So its figures are unreliable, and none is given as a value.", "The remaining notes are on the crystal's structure and ground state.", "The crystal's structure is within 0.1 Å of space group R-3m.", "The crystal's relaxation began in space group Fm-3m with 8 atoms in the primitive cell, and didn't keep that symmetry.", "The magnetic order is undecided, since the lowest states are too close to rank with confidence.", "The gap depends on the order: in r²SCAN and on the same k-points, another state, with opposed spins and no net moment, has a gap that is 0.07 eV wider.", "Without a U, the gap in r²SCAN of a compound with moments on an open d shell can be several times too narrow."], "on_the_method": {"known_error": "None applies, since it gives no value."}}, "run_times": {"this_property": ["The learned potential PET-OMat, first guess at the structure, which DFT may not use (32 atoms): 13 s on 4 vCPUs (Intel Xeon).", "The learned potential PET-OMat, screening and relaxations of candidate slabs, 5 runs: from 9 s (at most 96 atoms) to 7.5 min (at most 96 atoms, 7 faces) on 16 vCPUs, summing to 20 min.", "r²SCAN relaxation in a fixed cell, 6 runs (spin-polarised, cell with vacuum): from 1.9 min (96 atoms, 4 k-points, 7 steps) to 19 min (128 atoms, 8 k-points, 8 steps) on 16 vCPUs, summing to 48 min.", "r²SCAN relaxation in a fixed cell (192 atoms, 8 k-points, spin-polarised, cell with vacuum, 8 steps): 11 min on 32 vCPUs (AMD EPYC).", "r²SCAN single point, 11 runs (spin-polarised): from 32 s (32 atoms, 72 k-points) to 12 min (192 atoms, 18 k-points, cell with vacuum) on 16 vCPUs, summing to 38 min.", "r²SCAN single point with band energies, 2 runs (160 atoms, spin-polarised, cell with vacuum): 7.3 min (10 k-points, bands at 10 k-points) and 8.7 min (9 k-points, bands at 14 k-points) on 16 vCPUs (AMD EPYC).", "r²SCAN single point with band energies, 2 runs (8 atoms, bands at 1 k-point, spin-polarised): 10 s (48 k-points) and 18 s (5×5×5 k-mesh) on 4 vCPUs (Intel Xeon).", "r²SCAN single point with band energies (192 atoms, 18 k-points, bands at 10 k-points, spin-polarised, cell with vacuum): 14 min on 32 vCPUs (Intel Xeon).", "HSE06 single point with band energies (8 atoms, 48 k-points, bands at 5 k-points, spin-polarised): 34 s on 16 vCPUs (Intel Xeon).", "HSE06 single point, 2 runs (96 atoms, spin-polarised, cell with vacuum): 11 min (3 k-points) and 17 min (4 k-points) on 16 vCPUs (AMD EPYC).", "Together these used 53 vCPU-hours.", "These runs were for 3 cuts of its faces together."]}}